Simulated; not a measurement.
{"formula": "Sm2O3", "space_group": "C2/m", "property": "relaxed structure and ground state", "method": {"name": "r²SCAN", "program": "VASP 6.6.1", "in_general": "The crystal is relaxed with density functional theory in VASP, a plane-wave PAW code, using r²SCAN, a meta-GGA functional, with spin. DFT starts from a learned potential's guess (PET-MAD or PET-OMat) where that lies near the starting structure, and from the starting structure too where the guess goes far. A few collinear magnetic orders are tried wherever a moment survives, and the relaxation keeps the starting symmetry unless such an order lowers it. All this is at 0 K, for perfectly ordered crystals, without zero-point energy, spin–orbit coupling, a Hubbard U or long-range dispersion forces. VASP gives the energies, forces and stresses, and our own optimiser moves the atoms and the cell, with the stress corrected for the finite cutoff.", "caveats": ["Holding 4f in the core leaves false steps in formation energy. Beyond La's own error against measurement, our sesquioxides in plain r²SCAN are bound too weakly by 0.4 eV for each Pr, 0.2 for Nd and 0.1 for Sm, Gd or Lu, and too strongly by 0.1 for Tb to Er and 0.25 for Tm.", "The steps are smaller in halides and alloys. The energy above competing phases mostly cancels these steps. A frozen 4f shell overstates the lanthanides' contraction. In our r²SCAN tests against measured cells, insulators' volumes were typically 2% too large with Pr or Nd and 1 to 2% too small with Dy to Tm, against 0.5% too large with Y, La or Lu.", "Our PAW files hold the 4f electrons of Sm in the core, as those of a trivalent ion, so its 4f moments and levels are left out unless a method treats that shell by name."]}, "notes": ["Sm is calculated as trivalent, with its 4f electrons held in the core, so their moment and levels are left out.", "Holding 4f in the core leaves false steps in formation energy. Beyond La's own error against measurement, our sesquioxides in plain r²SCAN are bound too weakly by 0.4 eV for each Pr, 0.2 for Nd and 0.1 for Sm, Gd or Lu, and too strongly by 0.1 for Tb to Er and 0.25 for Tm. The steps are smaller in halides and alloys. The energy above competing phases mostly cancels these steps. A frozen 4f shell overstates the lanthanides' contraction. In our r²SCAN tests against measured cells, insulators' volumes were typically 2% too large with Pr or Nd and 1 to 2% too small with Dy to Tm, against 0.5% too large with Y, La or Lu."], "structure": {"cell": {"a": 14.247, "b": 3.618, "c": 8.865, "beta": 99.93}, "sites": [["Sm", "4i", 0.1349, 0, 0.4883], ["Sm", "4i", 0.1903, 0, 0.1376], ["Sm", "4i", 0.4664, 0, 0.1881], ["O", "2a", 0, 0, 0], ["O", "4i", 0.0271, 0, 0.6559], ["O", "4i", 0.2965, 0, 0.3742], ["O", "4i", 0.3247, 0, 0.0279], ["O", "4i", 0.3713, 0, 0.7153]], "relaxed_in": "r²SCAN", "starting_structure": "a measured one from the Crystallography Open Database", "before_relaxation": {"space_group": "C2/m", "cell": {"a": 14.197, "b": 3.627, "c": 8.856, "beta": 99.99}, "sites": [["Sm", "4i", 0.1346, 0, 0.49], ["Sm", "4i", 0.19, 0, 0.1378], ["Sm", "4i", 0.4663, 0, 0.1879], ["O", "2a", 0, 0, 0], ["O", "4i", 0.0259, 0, 0.6562], ["O", "4i", 0.2984, 0, 0.3738], ["O", "4i", 0.325, 0, 0.0265], ["O", "4i", 0.3711, 0, 0.7136]]}}, "values": {"volume_Å3_per_atom": 15.0, "density_g_per_cm3": 7.72, "band_gap_eV": 4.27, "least_direct_gap_eV": 4.4, "magnetic_order_without_4f_moments": "none"}, "measured": ["Measured at an unlisted temperature: a = 14.197 Å, b = 3.627 Å, c = 8.856 Å and β = 99.99° (Schleid and Meyer, Journal of the Less-Common Metals 149, 73, 1989; COD 1530724). The relaxed volume is 0.2% larger. In the measured cell, the relaxed fractional coordinates put every atom within 0.03 Å of its measured place."], "notes_on_the_results": {"notes": ["Relaxed Sm₂O₃: space group C2/m, 15 atoms in the primitive cell, 15.00 Å³ per atom, 7.72 g/cm³", "Neighbours: Sm1 and Sm2 have 7 O at 2.29 to 2.77 Å. Sm3 has 6 O at 2.26 to 2.56 Å [SmO₆ octahedron, uneven bonds, angles 81 to 109°; 1 more O at 3.15 Å]. O1 has 6 Sm (4 at 2.56 and 2 at 2.77 Å). O2 has 4 Sm (2 at 2.27, 1 at 2.31 and 1 at 2.44 Å). O3 has 4 Sm (2 at 2.30, 1 at 2.36 and 1 at 2.67 Å). O4 has 4 Sm (1 at 2.26, 1 at 2.29 and 2 at 2.32 Å). O5 has 5 Sm (1 at 2.32, 2 at 2.48 and 2 at 2.55 Å). The shortest Sm–Sm distance is 3.34 Å.", "Formation energy: −3.713 eV per atom, from rhombohedral Sm (space group R-3m) and O₂ molecules.", "Magnetism: no moments survive from a start with parallel spins. Sm's 4f moment is left out, since its 4f electrons are held in the core.", "Band gap (r²SCAN): 4.27 eV, indirect, from Γ to the zone-boundary point k = (1, 0, 0). The least direct gap is 4.40 eV, at a point near k = (0.88, 0, −0.06). Here k is in the reciprocal axes of the conventional cell."]}, "run_times": {"this_calculation": ["VASP, r²SCAN single point (15 atoms, 25 k-points, spin-polarised, light settings): 3.8 min on 4 vCPUs (AMD EPYC).", "VASP, r²SCAN single point (15 atoms, 108 k-points): 1.7 min on 16 vCPUs (Intel Xeon).", "The learned potential PET-OMat, finite-difference Hessian to precondition DFT's relaxation (15 atoms): 9 s on 4 vCPUs (Intel Xeon).", "VASP, r²SCAN relaxation (15 atoms, 25 k-points, 2 steps): 90 s on 16 vCPUs (Intel Xeon).", "VASP, r²SCAN single point with band energies (15 atoms, 60 k-points, bands at 132 k-points): 3.5 min on 16 vCPUs (Intel Xeon).", "Together these used 2.0 vCPU-hours."]}}